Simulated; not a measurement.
{"formula": "Mn2CoInC", "space_group": "P4/mmm", "property": "magnetic ground state among collinear orders", "method": {"name": "r²SCAN", "program": "dft", "known_error": "On metals of V to Ni other than oxides and halides in our tests, it told rightly whether a magnet has a net moment or is an antiferromagnet in 82 of 96, made strong magnets' net moments 14% too large on average, and gave moments to 13 of 22 that have no magnetic order. Its competing phases and elements may have used any of our builds. Put on one zero, their energies agreed within 0.13 meV per atom in nine of ten, but about one magnetic run in fifty ended in another state."}, "notes": ["The moments are spins alone, and a site's is that within a sphere whose radius is about 0.4 of its atom's shortest bond.", "Moments that are too large can reverse the polarisation's sign, as they do in iron.", "r²SCAN puts the magnetic metals Cr, Fe and Co too low in energy beside many of their compounds, so one that has been made can seem unstable, most of all where that element is among its competing phases.", "In our tests r²SCAN made most magnetic metals' net moments too large, a few by over half. A weak moment can be several times too large, and even a large one may not be real.", "r²SCAN's large moments on Mn made several metals' volumes over 5% too large in our tests."], "caution": "Some of these results are doubtful; see the notes after them.", "values": {"magnetic_order": "ferromagnetic", "kind_of_order_is_decided_in_this_method": true, "net_moment_μB_per_formula_unit": 7.72, "magnetisation_T": 1.41, "site_moments_μB": {"Mn": 3.04, "Co": 1.25, "In": -0.14, "C": -0.17}, "spin_polarisation_at_fermi_level_percent": -28, "list_of_orders": [{"order": "parallel spins", "energy_meV_per_magnetic_atom": 0}, {"order": "spins opposed in 1/4 of the Co–Mn pairs at 2.81 Å, 1/4 of the Mn–Mn pairs at 2.86 Å and half at 3.89 Å", "energy_meV_per_magnetic_atom": 25}, {"order": "spins opposed in half of the Co–Mn pairs at 2.81 Å, none of the Mn–Mn pairs at 2.86 Å and all at 3.89 Å", "energy_meV_per_magnetic_atom": 26}, {"order": "Co opposed to Mn (spins opposed in all of the Co–Mn pairs at 2.81 Å, none of the Mn–Mn pairs at 2.86 Å and none at 3.89 Å)", "energy_meV_per_magnetic_atom": 67}]}, "structure": {"cell": {"a": 4.053, "c": 3.882}, "sites": [["Mn", "2e", 0, 0.5, 0.5], ["Co", "1a", 0, 0, 0], ["In", "1c", 0.5, 0.5, 0], ["C", "1b", 0, 0, 0.5]], "relaxed_in": "r²SCAN", "starting_structure": "a calculated one from the Alexandria database"}, "ground_state": {"method": "r²SCAN", "program": "dft", "energy_above_hull_meV_per_atom": 109}, "notes_on_the_results": {"notes": ["By their coarse meshes of k-points, the list's energies can be several meV off.", "The polarisation is averaged over about 0.1 eV, and is negative since it favours the minority spin.", "This is the lowest state found from nine collinear starts. The list's distances and energies, per Mn or Co atom, are from rougher runs with fewer k-points, on the structure relaxed from parallel spins. With the two compared states relaxed and with the full k-points, the best other state (spins opposed in half of the Co–Mn pairs at 2.81 Å, half of Mn–Mn at 2.86 Å and all at 3.89 Å) lies 15.8 meV per Mn or Co atom higher. The list leaves out further states, from +27 up.", "The best other state, which lay at +27 meV per Mn or Co atom in the rougher runs, has relaxed into a structure that differs from the ground state's by a strain of up to 2.5%. A start with parallel spins that is relaxed from there reaches no clearly lower form."]}}